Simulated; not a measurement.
{"formula": "C26H20N2", "space_group": "C2", "property": "band gap", "method": {"name": "HSE06, without phonons or spin–orbit coupling, but for the values that name the coupling", "program": "dft", "known_error": ""}, "notes": ["Coordinates of k are in the reciprocal axes of the conventional cell."], "values": {"band_gap_eV": 2.53, "gap_type": "direct", "valence_top_at": "zone-boundary point k = (0.5, 0.5, −0.5)", "conduction_bottom_at": "zone-boundary point k = (0.5, 0.5, −0.5)", "least_direct_gap_eV": 2.53, "band_gap_with_spin_orbit_eV": 2.53}, "structure": {"cell": {"a": 19.692, "b": 8.742, "c": 5.22, "beta": 101.27}, "sites": [["C", "2a", 0, 0, 0], ["C", "2a", 0, 0.1608, 0], ["C", "4c", 0.0278, 0.411, 0.1238], ["C", "4c", 0.0414, 0.2494, 0.1968], ["C", "4c", 0.0425, 0.9269, 0.2148], ["C", "4c", 0.0804, 0.0137, 0.4138], ["C", "4c", 0.0809, 0.175, 0.408], ["C", "4c", 0.106, 0.6404, 0.6497], ["C", "4c", 0.1089, 0.5447, 0.4365], ["C", "4c", 0.1645, 0.666, 0.8402], ["C", "4c", 0.1723, 0.476, 0.4218], ["C", "4c", 0.2087, 0.1312, 0.9706], ["C", "4c", 0.2282, 0.5997, 0.8247], ["C", "4c", 0.2306, 0.5031, 0.6136], ["H", "4c", 0.0443, 0.8028, 0.2206], ["H", "4c", 0.057, 0.6921, 0.6663], ["H", "4c", 0.1112, 0.9558, 0.5803], ["H", "4c", 0.1124, 0.2375, 0.5667], ["H", "4c", 0.1608, 0.7395, 1.0049], ["H", "4c", 0.1622, 0.0829, 0.0232], ["H", "4c", 0.1758, 0.4042, 0.2556], ["H", "4c", 0.2009, 0.2543, 0.9394], ["H", "4c", 0.2145, 0.0838, 0.7824], ["H", "4c", 0.2208, 0.9487, 0.4016], ["N", "4c", 0.0518, 0.5362, 0.2315]], "relaxed_in": "r²SCAN+rVV10", "starting_structure": "a measured one from the Crystallography Open Database"}, "ground_state": {"method": "r²SCAN+rVV10", "program": "dft", "energy_above_hull_meV_per_atom": 180, "band_gap_eV": 1.83, "magnetic_order": "none"}, "notes_on_the_results": {"notes": ["Spin–orbit coupling doesn't change the gap in r²SCAN on this structure, and so is taken not to change HSE06's.", "The remaining notes are on the crystal's structure and ground state.", "Its volume ends 8% smaller and its cell's c ends 6% shorter than in the measured structure from which it began. The calculation leaves out thermal and zero-point expansion."]}, "run_times": {"this_property": ["HSE06 single point with band energies (48 atoms, 30 k-points, bands at 4 k-points): 40 s on 16 vCPUs (AMD EPYC).", "r²SCAN single point, 2 runs (48 atoms): 8 s (24 k-points) and 16 s (105 k-points) on 16 vCPUs (AMD EPYC).", "r²SCAN single point with band energies, 2 runs (48 atoms, 24 k-points): 12 s (bands at 20 k-points) and 20 s (bands at 60 k-points) on 16 vCPUs (AMD EPYC).", "r²SCAN+SOC single point with band energies (48 atoms, 24 k-points, with a search for the band edges over many further k-points): 64 s on 16 vCPUs (AMD EPYC).", "Together these used 43 vCPU-minutes.", "Of these, the runs added for a study of the band edges with spin–orbit coupling (methods run: r²SCAN, r²SCAN+SOC) used 32 vCPU-minutes.", "A calculation may also rest on runs that weren't added for it."]}}